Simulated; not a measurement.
{"formula": "Li3AgCl4", "space_group": "Pmn2_1", "property": "orbital make-up of the electronic states", "method": {"name": "r²SCAN, with Löwdin's projections of the states", "program": "our DFT code", "known_error": "In our tests on 61 crystals, our DFT code and VASP agreed within 0.05 eV on a centre and 1 point on a share nine times in ten, but another choice of orbitals often changes a share by 10 to 60% of itself, and typically moves a centre by 0.1 eV, or by 0.3 for an early metal's d and 0.7 for a metal's p."}, "notes": ["Our DFT code projects the states on free atoms' orbitals, made orthogonal by Löwdin's method, and our own script averages over energy, so counts and shares are approximate.", "A shell's centre is the mean energy of the middle 80% of its filled states, over all its element's atoms, and its marks are the means around their 10% and 90% points. Its count includes its share of the bonds, so a formally empty shell has one too.", "Energies are from the valence-band top, and states are counted down to −12 eV, or −17 for Cl 3p. A shell may have gaps between its marks, so its centre is a mean and needn't be a level. Weight in a distant band can pull a mark far out, and the centre too.", "The shares of the highest filled and the lowest empty state are means over any states that are degenerate with them. Those within 0.3 eV can differ, since a flatter band nearby can outweigh that state.", "The remaining notes are on the crystal's structure and ground state.", "r²SCAN puts Cu's and Ag's filled d levels too high, so such a compound's gap is typically 1 to 2 eV too narrow, and can close."], "caution": "Some of these results are doubtful; see the notes after them.", "values": {"filled_shells": {"Ag 4d": {"electrons_per_atom": 9.9, "centre_eV": -1.16, "lower_mark_eV": -2.9, "upper_mark_eV": -0.1}, "Cl 3p": {"electrons_per_atom": 5.7, "centre_eV": -2.19, "lower_mark_eV": -3.1, "upper_mark_eV": -0.6}}, "shares_within_0.3_eV_of_the_valence_band_top_percent": {"Ag 4d": 57, "Cl 3p": 41, "the rest": 2}, "shares_within_0.3_eV_of_the_conduction_band_bottom_percent": {"Cl 3p": 8, "the rest": 92}, "shares_of_the_highest_filled_state_percent": {"Ag 4d": 57, "Cl 3p": 42, "the rest": 1}, "shares_of_the_lowest_empty_state_percent": {"Cl 3p": 5, "the rest": 95}}, "structure": {"cell": {"a": 7.956, "b": 6.863, "c": 6.401}, "sites": [["Li", "2a", 0, 0.1737, 0], ["Li", "4b", 0.2488, 0.6654, 0.0018], ["Ag", "2a", 0, 0.8348, 0.4991], ["Cl", "2a", 0, 0.1927, 0.6309], ["Cl", "2a", 0, 0.8396, 0.0925], ["Cl", "4b", 0.2341, 0.3435, 0.1326]], "relaxed_in": "r²SCAN", "starting_structure": "a calculated one from the Alexandria database"}, "ground_state": {"method": "r²SCAN", "program": "our DFT code", "energy_above_hull_meV_per_atom": 12, "magnetic_order": "none"}, "notes_on_the_results": {"notes": ["The rest of the states lies in shells that aren't named, such as most elements' outer s, or in no orbital, as between the atoms. At the conduction-band bottom it is so large that the named shells are a poor description. Most metals' empty p shells aren't projected on, so their neighbours' counts and shares take in part of that weight."]}, "run_times": {"this_property": ["Our DFT code, r²SCAN single point with density of states (16 atoms, 4×4×4 k-mesh, 504-point k-mesh for the density of states): 45 s on 16 vCPUs (Intel Xeon)."]}}